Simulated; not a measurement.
{"formula": "Pb2ScTaO6", "space_group": "Fm-3m", "property": "dielectric response", "method": {"name": "r²SCAN perturbation theory, at 0 K", "program": "dft", "known_error": "In our tests of r²SCAN on salts of Pb or Bi, without spin–orbit coupling, no electronic permittivity under 10 was compared with a measurement."}, "notes": ["The indices and the reflectance, at normal incidence, hold well below the gap and above the vibrations, and the polarisability is by Clausius and Mossotti's relation.", "Tensors have x along a and y in the plane of a and b, and a Born tensor is that of the atom at its site's listed position, with a row for each direction of the field.", "The listed frequencies are harmonic, at Γ and transverse, with each degenerate set given once, and a negative one is imaginary. Stability away from Γ wasn't calculated.", "The remaining notes are on the crystal's structure and ground state.", "A real form can lie above another if it is made at high pressure or temperature. DFT can also misrank two forms, as r²SCAN puts rutile above anatase, and hcp Co above bcc.", "In a wide-gap oxide of Ti, V, Nb, Ta, Mo or W, the gap in r²SCAN is typically 0 to 15% below the measured edge of absorption, by our tests.", "With spin–orbit coupling a gap in r²SCAN is usually too narrow, so it needn't be nearer the real one than the gap without."], "structure": {"cell": {"a": 8.132}, "sites": [["Pb", "8c", 0.25, 0.25, 0.25], ["Sc", "4a", 0, 0, 0], ["Ta", "4b", 0.5, 0.5, 0.5], ["O", "24e", 0.2563, 0, 0]], "relaxed_in": "r²SCAN", "starting_structure": "a calculated one from the Materials Project"}, "values": {"static_permittivity": null, "electronic_permittivity": 6.17, "ionic_permittivity": null, "refractive_index": 2.48, "principal_refractive_indices": [2.483, 2.483, 2.483], "birefringence": 0.0, "reflectance_below_the_gap": 0.181, "electronic_polarisability_Å3_per_formula_unit": 20.3, "static_permittivity_tensor": null, "electronic_permittivity_tensor": [[6.17, 0, 0], [0, 6.17, 0], [0, 0, 6.17]], "born_charges_e": [{"site": "Pb", "mean": 3.86}, {"site": "Sc", "mean": 4.79}, {"site": "Ta", "mean": 6.75}, {"site": "O", "mean": -3.21, "tensor": [[-4.68, 0, 0], [0, -2.48, 0], [0, 0, -2.48]]}], "infrared_active_frequencies_cm-1": [-104, 180, 325, 562], "permittivity_that_each_adds": null, "other_optical_frequencies_cm-1": [-151, -17, 171, 350, 593, 855], "highest_polar_longitudinal_frequency_cm-1": 698}, "measured": ["The measured highest Raman-active phonon that isn't an LO mode is 830 cm⁻¹, by Raman scattering, on a single crystal (quoted by Spencer, thesis, 2016).", "A measured frequency includes anharmonicity, which a harmonic one leaves out, and a mode that the measurement doesn't see can lie higher.", "Measured: highest zone-centre phonon 823 cm⁻¹ (single crystal, Raman scattering).", "Measured on Pb2ScTaO6 (perovskite): refractive index 2.443 (single crystal, at 700 nm, prism critical angle).", "Measured on Pb2ScTaO6 (perovskite): refractive index 2.471 (single crystal, at 633 nm, prism critical angle)."], "ground_state": {"method": "r²SCAN", "program": "dft", "energy_above_hull_meV_per_atom": 37, "magnetic_order": "none"}, "notes_on_the_results": {"notes": ["The static permittivity is too unsure to count as a result. A vibration at Γ is imaginary, at 151i cm⁻¹, so in r²SCAN the crystal would distort, unless zero-point motion or heat holds it. The ions' response holds only at a minimum. Moving the atoms along the vibration at 151i cm⁻¹ would lower the space group to I4/m, R-3 or C2/m, or further, depending on how its components are combined. From the electrons and the real vibrations alone, the static permittivity would be 27.7. That leaves out a polar vibration that came out imaginary or at zero, so a real crystal's value may be far higher for a field along that vibration's dipole.", "The lowest optical vibration's kinetic energy is 100% O, and the highest one's 100% O.", "The structure's symmetry forbids piezoelectricity.", "The remaining notes are on the crystal's structure and ground state.", "Another structure of this formula, one from our own calculations in space group R3, lies 25 meV per atom below the crystal."]}, "run_times": {"this_property": ["r²SCAN DFPT Γ-point phonons, permittivity and Born charges with their ground state (10 atoms, 4×4×4 k-mesh, further k-points of its own for the field's response): 30 s on 4 vCPUs (Intel Xeon 6975P-C)."]}}